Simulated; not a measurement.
{"formula": "RhGeTe3", "space_group": "R-3", "property": "point defect", "of": {"defect": "I on Te's site"}, "method": {"name": "DD-RSH-CAM supercell at one k-point, with the atoms held where r²SCAN+rVV10 left them after a search in PBEsol, and corrected for its size", "program": "VASP 6.6.1, with our DFT code for the band gap and the permittivities, and pydefect 0.10.1 for the correction", "known_error": "Seventeen donors' levels were 0.19 eV from measured ones on average, but the six deeper than 0.1 eV were 0.4 off and the worst 1.7."}, "notes": ["Charges from +1 to −1 were calculated, in a supercell of 50 atoms whose images lie 10.3 Å apart. There, at one mean-value k-point, away from Γ, VASP relaxed eleven defect structures with PBEsol, and then, with r²SCAN+rVV10, the best at each charge that the defect held. A relaxation stops, often at its first step in the second functional, once it is predicted to gain under 4 meV more in the first or 8 meV in the second, and that gain is counted. One that runs out of steps may have up to 50 meV left. The size correction (after Kumagai and Oba) uses a static permittivity of 12 to 21 by axis.", "This method can miss carriers that trap themselves on low-spin Co in its oxides, so it may miss one on Rh here, and a shallow level may in truth be deep.", "Only the nearest neighbours are listed, so longer bonds may be left out.", "A shallow level's depth isn't the hybrid's own, since the model takes its mass and permittivity from the study in r²SCAN.", "The remaining notes are on the crystal's structure and ground state.", "With spin–orbit coupling a gap in r²SCAN+rVV10 is usually too narrow, so it needn't be nearer the real one than the gap without."], "caution": "The crystal's structure or ground state is in some doubt; see the notes after the results.", "values": {"host_band_gap_eV": 0.52, "stable_charges": [1, 0], "transition_levels": [{"charges": "+1/0", "above_valence_band_eV": 0.51, "below_conduction_band_eV": 0.01, "kind": "shallow donor"}]}, "structure": {"cell": {"a": 6.815, "c": 19.986}, "sites": [["Rh", "6c", 0, 0, 0.1652], ["Ge", "6c", 0, 0, 0.4403], ["Te", "18f", 0.0042, 0.3801, 0.4192]], "relaxed_in": "r²SCAN+rVV10", "starting_structure": "a calculated one from the Alexandria database"}, "ground_state": {"method": "r²SCAN+rVV10", "program": "our DFT code", "energy_above_hull_meV_per_atom": 26, "magnetic_order": "none"}, "notes_on_the_results": {"notes": ["VASP then ran DD-RSH-CAM on three of the defect's structures and on the perfect cell, with the atoms held. Those are the states that were stable in r²SCAN or might become so, and the hybrid hasn't tested any other charge. The valence-band top is the perfect cell's highest level, moved by r²SCAN's step from its k-point to the true top, and the gap of 0.5 eV is DD-RSH-CAM's by our DFT code. These values leave out spin–orbit coupling, which narrows the ground state's gap by 0.20 eV. DD-RSH-CAM's share of exact exchange falls from 100% at short range to 6% at long range, which is the inverse of the crystal's electronic permittivity, and is half way between at 0.4 Å. Where a band edge is made of d levels whose shell isn't full, DD-RSH-CAM's gap can be far too wide: by 1 to 3 eV in the monoxides from MnO to NiO (Liu et al., 2020, J. Phys.: Condens. Matter 32, 015502). In our tests it is 0.7 eV too wide in TiO₂, whose shell is empty, and in LiCoO₂, whose cobalt has no moment, it is 6.5 eV where HSE06 gives 4.2.", "As the Fermi level rises through the gap, the defect's charge goes from +1 to 0. (+1/0) is shallow: no deeper state of its electron was found, and a hydrogen-like model with a calculated band mass of 0.3 free-electron masses binds it by roughly 0.014 eV. No negative state was found to be stable in the gap (though the crossing (+1/−1) lies only 0.07 eV inside the conduction band).", "Counting from the valence-band top, the study from r²SCAN+rVV10's energies, in HSE06's gap of 0.6 eV, has (+1/0) at 0.54 eV; (0/−1) at 0.55 eV. That puts (+1/0) 0.06 eV and (0/−1) 0.04 eV below HSE06's conduction-band bottom.", "At a charge of +1, it has 1 Ge at 2.71 Å and 2 Rh at 2.76 Å, where Te had 1 Ge at 2.61 Å and 2 Rh at 2.68 Å.", "The remaining notes are on the crystal's structure and ground state.", "In r²SCAN+rVV10, a gap as narrow as this crystal's is often half the real one, or less."]}, "run_times": {"this_property": ["Our DFT code, r²SCAN DFPT permittivity and Born charges with their ground state (10 atoms, 196 k-points, further k-points of its own for the field's response): 78 s on 16 vCPUs (AMD EPYC).", "Our DFT code, RPA@r²SCAN dielectric matrix at one q-point with its ground state (10 atoms, 4 k-points, 1,118 empty bands, 150 eV screening cutoff): 30 s on 16 vCPUs (Intel Xeon).", "Our DFT code, DD-RSH-CAM single point, 2 runs (10 atoms, 4×4×4 k-mesh): 3.1 to 3.8 min each on 16 vCPUs (Intel Xeon).", "Our DFT code, DD-RSH-CAM's screened stand-in single point with band energies (10 atoms, 4×4×4 k-mesh, bands at 3 k-points): 2.8 min on 16 vCPUs (Intel Xeon).", "Our DFT code, r²SCAN single point, 2 runs (10 atoms): 9 s (50 k-points) and 17 s (196 k-points) on 4 vCPUs (AMD EPYC).", "Our DFT code, r²SCAN single point with band energies (10 atoms, 98 k-points, bands at 91 k-points): 9 s on 16 vCPUs (AMD EPYC).", "Our DFT code, r²SCAN single point with band energies, 4 runs (10 atoms, 98 k-points): from 13 s (bands at 15 k-points) to 21 s (bands at 45 k-points) on 4 vCPUs (AMD EPYC), summing to 65 s.", "Our DFT code, HSE06 single point with band energies (10 atoms, 4×4×4 k-mesh, bands at 3 k-points): 2.5 min on 16 vCPUs (Intel Xeon).", "Our DFT code, HSE06 single point (10 atoms, 4×4×4 k-mesh): 84 s on 16 vCPUs (Intel Xeon).", "Our DFT code, r²SCAN single point with band energies (10 atoms, 81 k-points, bands at 4 k-points): 15 s on 4 vCPUs (Intel Xeon).", "Our DFT code, r²SCAN DFPT Γ-point phonons, permittivity and Born charges with their ground state (10 atoms, 196 k-points, further k-points of its own for the field's response): 5.4 min on 16 vCPUs (Intel Xeon).", "pydefect, finite-size charge corrections, 12 runs: 2 to 3 s each on 4 vCPUs (AMD EPYC), summing to 25 s.", "Its runs, timed or not, include those on the perfect crystal, and the semilocal search for the defect's structures."]}}